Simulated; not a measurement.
{"formula": "Sr2LuPaO6", "space_group": "P2_1/c", "property": "refractive index and optical absorption", "method": {"name": "r²SCAN by independent particles, moved to HSE06's gap, without excitons, local fields, phonons or spin–orbit coupling", "program": "dft", "known_error": "In our tests on 54 crystals with direct gaps over 1.2 eV, it missed the refractive index measured below the gap by 3% on average, while Abbe numbers were about a quarter too high, and absorption near the edge was often only half the measured."}, "notes": ["If p, d or f levels of Pa form a band edge, spin–orbit coupling mixes them, which can brighten a weak or forbidden transition, though not one that parity forbids, and can shrink the spread between polarisations. r²SCAN misplaces the f levels of Pa, so the transitions from or to them are unreliable.", "r²SCAN puts lutetium's filled 4f level too high, so it may form the valence top here or mix into it, where a real crystal's doesn't.", "The onsets share the error of HSE06's gap. In our three tests on gaps that end in an empty f level, HSE06 without spin–orbit coupling lay 0 to 1.1 eV above the measured optical gap.", "Coordinates of k are in the reciprocal axes of the conventional cell.", "The remaining notes are on the crystal's structure and ground state.", "Few compounds of Pa have been made, so a missing competing phase is likelier than usual.", "Where empty 5f levels set the gap, that in r²SCAN can be far narrower than a hybrid functional's, and we haven't tested it against measurement.", "With spin–orbit coupling a gap in r²SCAN is usually too narrow, so it needn't be nearer the real one than the gap without."], "caution": "Some of these results are doubtful; see the notes after them.", "values": {"refractive_index_at_long_wavelengths": 1.9, "electronic_permittivity": 3.61, "refractive_index_at_589_nm": 1.93, "refractive_index_at_589_nm_by_polarisation": {"at 46° from c": 1.92, "along b": 1.93, "at 11° from a": 1.94}, "birefringence_at_long_wavelengths": 0.015, "birefringence_at_589_nm": 0.016, "abbe_number": 48, "onset_of_direct_absorption_at_1_per_μm_eV": 6.07, "onset_above_band_gap_eV": 0.71, "onset_of_direct_absorption_at_10_per_μm_eV": 6.37, "direct_absorption_at_589_nm_per_μm": 0, "efficiency_of_an_ideal_solar_cell_0.5_μm_thick_by_direct_absorption_percent": 0.0}, "structure": {"cell": {"a": 5.94, "b": 6.063, "c": 10.352, "beta": 125.18}, "sites": [["Sr", "4e", 0.261, 0.0433, 0.7495], ["Lu", "2a", 0, 0, 0], ["Pa", "2d", 0.5, 0, 0.5], ["O", "4e", 0.1542, 0.0358, 0.2523], ["O", "4e", 0.257, 0.7022, 0.0509], ["O", "4e", 0.3516, 0.208, 0.0536]], "relaxed_in": "r²SCAN", "starting_structure": "a guess, made by putting other elements into a known structure and scaling its cell"}, "ground_state": {"method": "r²SCAN", "program": "dft", "energy_above_hull_meV_per_atom": 0, "magnetic_order": "none"}, "notes_on_the_results": {"notes": ["Every transition is moved up by 1.75 eV, which makes the least direct gap 5.45 eV, as in HSE06. The band gap in HSE06 is 5.36 eV, and without phonons nothing is absorbed between the two.", "The transition across r²SCAN's least direct gap, at the zone-boundary point k = (0.5, 0.5, −0.5), is forbidden or nearly so: its Kane energy 2|p|²/m is under 0.01 eV. The first transition at that point whose mean Kane energy is 1 eV or more lies 2.31 eV higher.", "Direct absorption that is under 1 per μm, but can still matter in a thick piece, begins at the least direct gap of 5.45 eV.", "Some polarisation reaches 1 per μm at 5.73 eV, and at 6.16 eV all of them do, a spread of 0.43 eV. The first polarisation lies at 16° from a and the last along b, 90° apart.", "Up to 12 eV, the mean ε₂, smoothed by 0.1 eV, has peaks of 3.7 at 7.8 eV and 6.1 at 9.5 eV.", "Spin–orbit coupling, which is left out, narrows the least direct gap by 0.25 eV, and may move the onsets by as much."]}, "run_times": {"this_property": ["HSE06 single point with band energies (20 atoms, 24 k-points, bands at 5 k-points): 95 s on 16 vCPUs (Intel Xeon).", "r²SCAN single point with independent-particle optics (20 atoms, 60 k-points, 212 bands, k·p interpolation between the k-points): 3.2 min on 4 vCPUs (Intel Xeon).", "r²SCAN single point with independent-particle optics (20 atoms, 60 k-points, 1 k-point for the optics, 90 empty bands): 63 s on 4 vCPUs (Intel Xeon).", "Together these used 42 vCPU-minutes."]}}